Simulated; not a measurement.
{"material": "amorphous Ta₀.₆Sc₀.₄O₂.₁ on GaN", "family": "amorphous insulators on GaN and silicon carbide", "design": {"channel": "GaN", "host": "Ta", "guest": "Sc", "share": 0.4, "nitrogen": 0}, "what": "one periodic stack of amorphous Ta₀.₆Sc₀.₄O₂.₁ and GaN(0001), with two interfaces", "formula": "Ga120Sc14Ta20H18N120O80", "method": "Quenched from the melt with the learned potential PET-MAD, and partly relaxed in r²SCAN with the channel's inner planes held. The barriers use this stack's line-up, HSE06 edges for the channel, and dielectric-dependent PBE0 edges for the vibrating glass. The channel is two mirrored halves, whose backs are capped with hydrogen and face each other across a gap.", "check_against_measurements": {"summary": "Barriers for holes were compared with 18 photoemission values from three groups, mostly of simple oxides on GaN. A change of insulator within one group's values was 0.63 eV off, against 1.03 eV for predicting no change, but among the metal oxides alone it was hardly better than predicting no change. Barriers for electrons failed the same check (1.6 eV off, no better than no change), and oxynitrides, the interface's own dipole and the other properties are unchecked.", "properties": {"barrier for holes": {"bar": "missed, with an error in a change of 0.63 eV, where 0.5 was allowed and predicting no change gives 1.03", "least_change_taken_as_resolved": "0.65 eV"}}, "failed": {"barrier for electrons": "an error in a change of 1.63 eV, against a bar of 0.50 and 1.60 for predicting no change"}}, "known_limit": "Against 12 measured cases on GaN and SiC, ten of this method's conduction edges were within about 0.8 eV, as often high as low. MgO's was about 3 eV too low, and that of an oxide of Al and Ti 1.5 eV too high. So a change in the barrier for electrons between insulators was no better than predicting none.", "caveats": ["By our own rule, a cell is partly crystallised if its cations' strongest Bragg peak is over half a perfect crystal's. Glassy ones have 0.15 to 0.4 of it, and some lie between.", "The hybrid's gaps of these glasses can miss those of real films by about 2 eV either way. Silica's is 9.9 eV against a measured 8.9 (Afanas'ev and Stesmans, 2000), and MgO's barriers on GaN are 2.3 eV for holes and 0.1 for electrons, against a measured 1.2 and 2.8 (Supardan and colleagues, 2019)."], "against_photoemission": "This very pair wasn't compared. In the check's Ta₂O₅ on GaN, the insulator's conduction edge over the channel's valence edge is 0.78 eV above one group's measured value, and the barrier for holes is 0.44 eV above one group's measured value. This design may miss by another amount.", "quench_ps": 13.8, "partly_crystallised": false, "strongest_bragg_peak_of_the_cations": 0.256, "barriers_ev": {"electrons": 1.96, "holes": 0.771}, "r2scan_gap_at_one_k_point_ev": 2.432, "largest_force_left_ev_angstrom": 0.089, "structure_from_learned_potential": {"lattice_angstrom": [[9.567, 5.524, 0.0], [-9.567, 5.524, 0.0], [0.0, 0.0, 46.018]], "sites_fractional": [["Ga", 0.0004, 0.4986, 0.6098], ["Ga", 0.1648, 0.8319, 0.6108], ["Ga", 0.9969, 0.9977, 0.6094], ["Ga", 0.1646, 0.3357, 0.6091], ["Ga", 0.3317, 0.6663, 0.6107], ["Ga", 0.3301, 0.1651, 0.6103], ["Ga", 0.4992, 0.5017, 0.609], ["Ga", 0.6665, 0.8321, 0.6097], ["Ga", 0.4942, 0.9948, 0.6058], ["Ga", 0.662, 0.3328, 0.607], ["Ga", 0.8307, 0.6661, 0.6091], ["Ga", 0.8263, 0.1649, 0.6085], ["N", 0.1667, 0.6664, 0.5958], ["N", 0.3276, 0.9984, 0.5953], ["N", 0.1632, 0.1665, 0.5968], ["N", 0.3332, 0.5018, 0.5956], ["N", 0.4994, 0.8294, 0.5955], ["N", 0.4946, 0.3325, 0.5954], ["N", 0.667, 0.6672, 0.5949], ["N", 0.831, 0.9999, 0.5958], ["N", 0.6602, 0.1656, 0.594], ["N", 0.8325, 0.4992, 0.5961], ["N", 0.9988, 0.8316, 0.5959], ["N", 0.9944, 0.3304, 0.5955], ["Ga", 0.1672, 0.667, 0.5536], ["Ga", 0.3317, 0.9997, 0.5531], ["Ga", 0.1663, 0.1667, 0.5537], ["Ga", 0.3336, 0.5008, 0.5533], ["Ga", 0.4999, 0.8317, 0.553], ["Ga", 0.4987, 0.3331, 0.5531], ["Ga", 0.6669, 0.6668, 0.553], ["Ga", 0.8329, 0.9998, 0.5533], ["Ga", 0.6662, 0.1668, 0.5522], ["Ga", 0.834, 0.5004, 0.5532], ["Ga", 0.0003, 0.833, 0.5534], ["Ga", 0.9993, 0.3332, 0.5532], ["N", 0.0, 0.5, 0.5394], ["N", 0.1667, 0.8333, 0.5394], ["N", 0.0, 0.0, 0.5394], ["N", 0.1667, 0.3333, 0.5394], ["N", 0.3333, 0.6667, 0.5394], ["N", 0.3333, 0.1667, 0.5394], ["N", 0.5, 0.5, 0.5394], ["N", 0.6667, 0.8333, 0.5394], ["N", 0.5, 0.0, 0.5394], ["N", 0.6667, 0.3333, 0.5394], ["N", 0.8333, 0.6667, 0.5394], ["N", 0.8333, 0.1667, 0.5394], ["Ga", 0.0, 0.5, 0.4968], ["Ga", 0.1667, 0.8333, 0.4968], ["Ga", 0.0, 0.0, 0.4968], ["Ga", 0.1667, 0.3333, 0.4968], ["Ga", 0.3333, 0.6667, 0.4968], ["Ga", 0.3333, 0.1667, 0.4968], ["Ga", 0.5, 0.5, 0.4968], ["Ga", 0.6667, 0.8333, 0.4968], ["Ga", 0.5, 0.0, 0.4968], ["Ga", 0.6667, 0.3333, 0.4968], ["Ga", 0.8333, 0.6667, 0.4968], ["Ga", 0.8333, 0.1667, 0.4968], ["N", 0.1667, 0.6667, 0.4829], ["N", 0.3333, 1.0, 0.4829], ["N", 0.1667, 0.1667, 0.4829], ["N", 0.3333, 0.5, 0.4829], ["N", 0.5, 0.8333, 0.4829], ["N", 0.5, 0.3333, 0.4829], ["N", 0.6667, 0.6667, 0.4829], ["N", 0.8333, 1.0, 0.4829], ["N", 0.6667, 0.1667, 0.4829], ["N", 0.8333, 0.5, 0.4829], ["N", 0.0, 0.8333, 0.4829], ["N", 1.0, 0.3333, 0.4829], ["Ga", 0.1667, 0.6667, 0.4404], ["Ga", 0.3333, 1.0, 0.4404], ["Ga", 0.1667, 0.1667, 0.4404], ["Ga", 0.3333, 0.5, 0.4404], ["Ga", 0.5, 0.8333, 0.4404], ["Ga", 0.5, 0.3333, 0.4404], ["Ga", 0.6667, 0.6667, 0.4404], ["Ga", 0.8333, 1.0, 0.4404], ["Ga", 0.6667, 0.1667, 0.4404], ["Ga", 0.8333, 0.5, 0.4404], ["Ga", 0.0, 0.8333, 0.4404], ["Ga", 1.0, 0.3333, 0.4404], ["N", 0.0, 0.5, 0.4265], ["N", 0.1667, 0.8333, 0.4265], ["N", 0.0, 0.0, 0.4265], ["N", 0.1667, 0.3333, 0.4265], ["N", 0.3333, 0.6667, 0.4265], ["N", 0.3333, 0.1667, 0.4265], ["N", 0.5, 0.5, 0.4265], ["N", 0.6667, 0.8333, 0.4265], ["N", 0.5, 0.0, 0.4265], ["N", 0.6667, 0.3333, 0.4265], ["N", 0.8333, 0.6667, 0.4265], ["N", 0.8333, 0.1667, 0.4265], ["Ga", 0.0, 0.5, 0.384], ["Ga", 0.1667, 0.8333, 0.384], ["Ga", 0.0, 0.0, 0.384], ["Ga", 0.1667, 0.3333, 0.384], ["Ga", 0.3333, 0.6667, 0.384], ["Ga", 0.3333, 0.1667, 0.384], ["Ga", 0.5, 0.5, 0.384], ["Ga", 0.6667, 0.8333, 0.384], ["Ga", 0.5, 0.0, 0.384], ["Ga", 0.6667, 0.3333, 0.384], ["Ga", 0.8333, 0.6667, 0.384], ["Ga", 0.8333, 0.1667, 0.384], ["N", 0.1667, 0.6667, 0.37], ["N", 0.3333, 1.0, 0.37], ["N", 0.1667, 0.1667, 0.37], ["N", 0.3333, 0.5, 0.37], ["N", 0.5, 0.8333, 0.37], ["N", 0.5, 0.3333, 0.37], ["N", 0.6667, 0.6667, 0.37], ["N", 0.8333, 1.0, 0.37], ["N", 0.6667, 0.1667, 0.37], ["N", 0.8333, 0.5, 0.37], ["N", 0.0, 0.8333, 0.37], ["N", 1.0, 0.3333, 0.37], ["H", 0.3333, 1.0, 0.3479], ["H", 0.1667, 0.1667, 0.3479], ["H", 0.3333, 0.5, 0.3479], ["H", 0.5, 0.8333, 0.3479], ["H", 0.6667, 0.6667, 0.3479], ["H", 0.6667, 0.1667, 0.3479], ["H", 0.8333, 0.5, 0.3479], ["H", 0.0, 0.8333, 0.3479], ["H", 1.0, 0.3333, 0.3479], ["Ga", 0.0026, 0.5013, 0.0019], ["Ga", 0.1731, 0.8354, 0.0005], ["Ga", 0.0024, 0.9966, 0.002], ["Ga", 0.1712, 0.3302, 0.0015], ["Ga", 0.3327, 0.6591, 0.9986], ["Ga", 0.339, 0.164, 0.9987], ["Ga", 0.5007, 0.4983, 0.0016], ["Ga", 0.6697, 0.8382, 0.9967], ["Ga", 0.5003, 0.9982, 0.0027], ["Ga", 0.668, 0.3368, 0.9982], ["Ga", 0.8369, 0.6684, 0.0034], ["Ga", 0.8341, 0.1702, 0.0004], ["N", 0.1712, 0.6668, 0.0137], ["N", 0.3365, 0.0012, 0.0155], ["N", 0.1713, 0.1635, 0.0141], ["N", 0.3346, 0.4976, 0.0151], ["N", 0.5006, 0.8276, 0.0127], ["N", 0.5025, 0.331, 0.0138], ["N", 0.6678, 0.6716, 0.013], ["N", 0.8342, 0.0014, 0.0131], ["N", 0.6676, 0.1711, 0.0139], ["N", 0.8323, 0.4974, 0.0147], ["N", 0.0059, 0.8324, 0.0155], ["N", 0.0034, 0.3332, 0.0136], ["Ga", 0.1681, 0.6673, 0.0563], ["Ga", 0.3335, 0.0007, 0.057], ["Ga", 0.1682, 0.1664, 0.0565], ["Ga", 0.3335, 0.5001, 0.0568], ["Ga", 0.5001, 0.8315, 0.0558], ["Ga", 0.5003, 0.3321, 0.0562], ["Ga", 0.6663, 0.6681, 0.0561], ["Ga", 0.8327, 0.9997, 0.056], ["Ga", 0.6669, 0.1683, 0.0564], ["Ga", 0.8323, 0.4986, 0.0568], ["Ga", 0.0017, 0.8336, 0.0573], ["Ga", 0.0005, 0.333, 0.0565], ["N", 0.0, 0.5, 0.0703], ["N", 0.1667, 0.8333, 0.0703], ["N", 0.0, 0.0, 0.0703], ["N", 0.1667, 0.3333, 0.0703], ["N", 0.3333, 0.6667, 0.0703], ["N", 0.3333, 0.1667, 0.0703], ["N", 0.5, 0.5, 0.0703], ["N", 0.6667, 0.8333, 0.0703], ["N", 0.5, 0.0, 0.0703], ["N", 0.6667, 0.3333, 0.0703], ["N", 0.8333, 0.6667, 0.0703], ["N", 0.8333, 0.1667, 0.0703], ["Ga", 0.0, 0.5, 0.1129], ["Ga", 0.1667, 0.8333, 0.1129], ["Ga", 0.0, 0.0, 0.1129], ["Ga", 0.1667, 0.3333, 0.1129], ["Ga", 0.3333, 0.6667, 0.1129], ["Ga", 0.3333, 0.1667, 0.1129], ["Ga", 0.5, 0.5, 0.1129], ["Ga", 0.6667, 0.8333, 0.1129], ["Ga", 0.5, 0.0, 0.1129], ["Ga", 0.6667, 0.3333, 0.1129], ["Ga", 0.8333, 0.6667, 0.1129], ["Ga", 0.8333, 0.1667, 0.1129], ["N", 0.1667, 0.6667, 0.1268], ["N", 0.3333, 1.0, 0.1268], ["N", 0.1667, 0.1667, 0.1268], ["N", 0.3333, 0.5, 0.1268], ["N", 0.5, 0.8333, 0.1268], ["N", 0.5, 0.3333, 0.1268], ["N", 0.6667, 0.6667, 0.1268], ["N", 0.8333, 1.0, 0.1268], ["N", 0.6667, 0.1667, 0.1268], ["N", 0.8333, 0.5, 0.1268], ["N", 0.0, 0.8333, 0.1268], ["N", 1.0, 0.3333, 0.1268], ["Ga", 0.1667, 0.6667, 0.1693], ["Ga", 0.3333, 1.0, 0.1693], ["Ga", 0.1667, 0.1667, 0.1693], ["Ga", 0.3333, 0.5, 0.1693], ["Ga", 0.5, 0.8333, 0.1693], ["Ga", 0.5, 0.3333, 0.1693], ["Ga", 0.6667, 0.6667, 0.1693], ["Ga", 0.8333, 1.0, 0.1693], ["Ga", 0.6667, 0.1667, 0.1693], ["Ga", 0.8333, 0.5, 0.1693], ["Ga", 0.0, 0.8333, 0.1693], ["Ga", 1.0, 0.3333, 0.1693], ["N", 0.0, 0.5, 0.1832], ["N", 0.1667, 0.8333, 0.1832], ["N", 0.0, 0.0, 0.1832], ["N", 0.1667, 0.3333, 0.1832], ["N", 0.3333, 0.6667, 0.1832], ["N", 0.3333, 0.1667, 0.1832], ["N", 0.5, 0.5, 0.1832], ["N", 0.6667, 0.8333, 0.1832], ["N", 0.5, 0.0, 0.1832], ["N", 0.6667, 0.3333, 0.1832], ["N", 0.8333, 0.6667, 0.1832], ["N", 0.8333, 0.1667, 0.1832], ["Ga", 0.0, 0.5, 0.2258], ["Ga", 0.1667, 0.8333, 0.2258], ["Ga", 0.0, 0.0, 0.2258], ["Ga", 0.1667, 0.3333, 0.2258], ["Ga", 0.3333, 0.6667, 0.2258], ["Ga", 0.3333, 0.1667, 0.2258], ["Ga", 0.5, 0.5, 0.2258], ["Ga", 0.6667, 0.8333, 0.2258], ["Ga", 0.5, 0.0, 0.2258], ["Ga", 0.6667, 0.3333, 0.2258], ["Ga", 0.8333, 0.6667, 0.2258], ["Ga", 0.8333, 0.1667, 0.2258], ["N", 0.1667, 0.6667, 0.2397], ["N", 0.3333, 1.0, 0.2397], ["N", 0.1667, 0.1667, 0.2397], ["N", 0.3333, 0.5, 0.2397], ["N", 0.5, 0.8333, 0.2397], ["N", 0.5, 0.3333, 0.2397], ["N", 0.6667, 0.6667, 0.2397], ["N", 0.8333, 1.0, 0.2397], ["N", 0.6667, 0.1667, 0.2397], ["N", 0.8333, 0.5, 0.2397], ["N", 0.0, 0.8333, 0.2397], ["N", 1.0, 0.3333, 0.2397], ["H", 0.3333, 1.0, 0.2618], ["H", 0.1667, 0.1667, 0.2618], ["H", 0.3333, 0.5, 0.2618], ["H", 0.5, 0.8333, 0.2618], ["H", 0.6667, 0.6667, 0.2618], ["H", 0.6667, 0.1667, 0.2618], ["H", 0.8333, 0.5, 0.2618], ["H", 0.0, 0.8333, 0.2618], ["H", 1.0, 0.3333, 0.2618], ["O", 0.4945, 0.3491, 0.692], ["O", 0.6556, 0.5169, 0.7819], ["Ta", 0.8312, 0.8429, 0.6749], ["O", 0.3587, 0.2241, 0.7344], ["Ta", 0.3516, 0.1653, 0.8715], ["O", 0.1659, 0.1385, 0.8598], ["O", 0.9849, 0.5088, 0.9623], ["Sc", 0.1019, 0.5471, 0.8242], ["O", 0.0127, 0.3531, 0.6986], ["O", 0.3837, 0.5723, 0.756], ["Ta", 0.5488, 0.4265, 0.928], ["O", 0.8238, 0.6569, 0.6502], ["O", 0.959, 0.5263, 0.7438], ["O", 0.7751, 0.1537, 0.6469], ["Ta", 0.6328, 0.1472, 0.7935], ["O", 0.8028, 0.1574, 0.7999], ["O", 0.5105, 0.9773, 0.8101], ["O", 0.4202, 0.1339, 0.7866], ["O", 0.9187, 0.4811, 0.905], ["Sc", 0.379, 0.0623, 0.7454], ["Sc", 0.4944, 0.6774, 0.6772], ["O", 0.4893, 0.4702, 0.9627], ["O", 0.0039, 0.9934, 0.9086], ["O", 0.8153, 0.0904, 0.905], ["Ta", 0.0485, 0.8679, 0.7384], ["O", 0.934, 0.5373, 0.8057], ["Sc", 0.9831, 0.2151, 0.78], ["O", 0.5072, 0.9948, 0.9631], ["O", 0.8211, 0.9744, 0.6991], ["Ta", 0.1596, 0.4927, 0.6763], ["O", 0.1812, 0.3105, 0.9616], ["O", 0.2232, 0.8655, 0.962], ["O", 0.2706, 0.0592, 0.908], ["O", 0.5562, 0.0362, 0.7518], ["Ta", 0.3191, 0.1632, 0.6907], ["O", 0.1103, 0.6609, 0.8592], ["Ta", 0.0048, 0.968, 0.8259], ["O", 0.6789, 0.3805, 0.9551], ["O", 0.1635, 0.8218, 0.6508], ["Ta", 0.8352, 0.5181, 0.7727], ["O", 0.9646, 0.9611, 0.6488], ["O", 0.0195, 0.5166, 0.6497], ["O", 0.9976, 0.7239, 0.919], ["Ta", 0.9835, 0.1299, 0.8847], ["O", 0.5469, 0.6912, 0.8049], ["Sc", 0.3098, 0.9242, 0.8093], ["O", 0.2687, 0.6959, 0.8025], ["Ta", 0.6621, 0.9804, 0.728], ["O", 0.6885, 0.8797, 0.9546], ["Ta", 0.364, 0.5866, 0.7956], ["O", 0.214, 0.9677, 0.7095], ["Sc", 0.8484, 0.3466, 0.7232], ["O", 0.3952, 0.3174, 0.8428], ["O", 0.2892, 0.5112, 0.8394], ["O", 0.9515, 0.7949, 0.6993], ["Ta", 0.8632, 0.5329, 0.9386], ["O", 0.852, 0.677, 0.9639], ["O", 0.5396, 0.0405, 0.9136], ["Sc", 0.893, 0.826, 0.9333], ["O", 0.2777, 0.8178, 0.9098], ["O", 0.3215, 0.1538, 0.65], ["Ta", 0.6822, 0.0354, 0.9365], ["O", 0.4121, 0.4724, 0.9116], ["O", 0.5269, 0.5219, 0.6484], ["O", 0.1088, 0.39, 0.8023], ["O", 0.1206, 0.8942, 0.8252], ["O", 0.4872, 0.9854, 0.6462], ["Ta", 0.3572, 0.979, 0.9344], ["Sc", 0.9979, 0.6577, 0.6747], ["O", 0.044, 0.2766, 0.856], ["O", 0.2003, 0.8993, 0.764], ["O", 0.3755, 0.0472, 0.8495], ["O", 0.5031, 0.2912, 0.8978], ["O", 0.3464, 0.149, 0.958], ["O", 0.1383, 0.2613, 0.9102], ["O", 0.1669, 0.3792, 0.6472], ["Sc", 0.1601, 0.1254, 0.9377], ["O", 0.8011, 0.4789, 0.6937], ["Sc", 0.7042, 0.7258, 0.7779], ["O", 0.0881, 0.1429, 0.8059], ["Sc", 0.0021, 0.1632, 0.7147], ["O", 0.0068, 0.9793, 0.9625], ["O", 0.6721, 0.8127, 0.6502], ["Ta", 0.1093, 0.6536, 0.8981], ["O", 0.7075, 0.1643, 0.7013], ["O", 0.1803, 0.2101, 0.6942], ["O", 0.6637, 0.6564, 0.6949], ["O", 0.675, 0.8516, 0.7503], ["Sc", 0.3257, 0.8586, 0.6775], ["Sc", 0.3111, 0.3891, 0.7347], ["O", 0.6424, 0.3209, 0.6483], ["O", 0.725, 0.3221, 0.7606], ["Ta", 0.6241, 0.1529, 0.6657], ["Ta", 0.2599, 0.4592, 0.9322], ["O", 0.34, 0.3886, 0.7958], ["O", 0.8464, 0.1533, 0.7417], ["O", 0.1206, 0.2932, 0.7464], ["O", 0.4502, 0.0772, 0.693], ["O", 0.7138, 0.5786, 0.9169], ["O", 0.3402, 0.6785, 0.6517], ["O", 0.7992, 0.178, 0.9609], ["O", 0.1774, 0.5293, 0.907], ["O", 0.887, 0.7139, 0.7578], ["Ta", 0.2132, 0.3197, 0.832], ["Ta", 0.6524, 0.4956, 0.6758], ["O", 0.898, 0.975, 0.8576], ["O", 0.0151, 0.0087, 0.7432], ["O", 0.3231, 0.5148, 0.6974], ["O", 0.3159, 0.6021, 0.9597], ["O", 0.8595, 0.8567, 0.8024], ["Sc", 0.4993, 0.335, 0.803], ["O", 0.1685, 0.6666, 0.694], ["O", 0.5203, 0.8575, 0.6997], ["O", 0.6414, 0.2883, 0.8174]]}, "structure_after_r2scan": {"lattice_angstrom": [[9.567, 5.524, 0.0], [-9.567, 5.524, 0.0], [0.0, 0.0, 46.018]], "sites_fractional": [["Ga", 0.002, 0.5003, 0.6103], ["Ga", 0.1666, 0.8333, 0.611], ["Ga", 0.9986, 0.9992, 0.6097], ["Ga", 0.1661, 0.337, 0.6095], ["Ga", 0.3334, 0.6674, 0.6108], ["Ga", 0.3316, 0.1666, 0.6106], ["Ga", 0.5008, 0.5027, 0.6092], ["Ga", 0.6679, 0.833, 0.6099], ["Ga", 0.4961, 0.9964, 0.606], ["Ga", 0.6637, 0.3342, 0.607], ["Ga", 0.8327, 0.6677, 0.6093], ["Ga", 0.8279, 0.1659, 0.6089], ["N", 0.1683, 0.6677, 0.596], ["N", 0.3294, 0.9998, 0.5954], ["N", 0.1646, 0.1678, 0.5969], ["N", 0.3348, 0.5028, 0.5957], ["N", 0.501, 0.8307, 0.5956], ["N", 0.4962, 0.3335, 0.5955], ["N", 0.6687, 0.6684, 0.595], ["N", 0.8324, 0.0009, 0.596], ["N", 0.662, 0.1669, 0.5941], ["N", 0.8343, 0.5008, 0.5962], ["N", 0.0006, 0.8332, 0.5961], ["N", 0.9959, 0.3319, 0.5958], ["Ga", 0.1674, 0.6672, 0.5538], ["Ga", 0.3318, 0.9998, 0.5533], ["Ga", 0.1664, 0.167, 0.5539], ["Ga", 0.3338, 0.5009, 0.5535], ["Ga", 0.5, 0.8318, 0.5532], ["Ga", 0.4987, 0.3332, 0.5532], ["Ga", 0.6671, 0.667, 0.5531], ["Ga", 0.8331, 0.9999, 0.5535], ["Ga", 0.6664, 0.1669, 0.5524], ["Ga", 0.8343, 0.5007, 0.5534], ["Ga", 0.0005, 0.8332, 0.5536], ["Ga", 0.9995, 0.3334, 0.5535], ["N", 0.0, 0.5, 0.5394], ["N", 0.1667, 0.8333, 0.5394], ["N", 0.0, 0.0, 0.5394], ["N", 0.1667, 0.3333, 0.5394], ["N", 0.3333, 0.6667, 0.5394], ["N", 0.3333, 0.1667, 0.5394], ["N", 0.5, 0.5, 0.5394], ["N", 0.6667, 0.8333, 0.5394], ["N", 0.5, 0.0, 0.5394], ["N", 0.6667, 0.3333, 0.5394], ["N", 0.8333, 0.6667, 0.5394], ["N", 0.8333, 0.1667, 0.5394], ["Ga", 0.0, 0.5, 0.4968], ["Ga", 0.1667, 0.8333, 0.4968], ["Ga", 0.0, 0.0, 0.4968], ["Ga", 0.1667, 0.3333, 0.4968], ["Ga", 0.3333, 0.6667, 0.4968], ["Ga", 0.3333, 0.1667, 0.4968], ["Ga", 0.5, 0.5, 0.4968], ["Ga", 0.6667, 0.8333, 0.4968], ["Ga", 0.5, 0.0, 0.4968], ["Ga", 0.6667, 0.3333, 0.4968], ["Ga", 0.8333, 0.6667, 0.4968], ["Ga", 0.8333, 0.1667, 0.4968], ["N", 0.1667, 0.6667, 0.4829], ["N", 0.3333, 1.0, 0.4829], ["N", 0.1667, 0.1667, 0.4829], ["N", 0.3333, 0.5, 0.4829], ["N", 0.5, 0.8333, 0.4829], ["N", 0.5, 0.3333, 0.4829], ["N", 0.6667, 0.6667, 0.4829], ["N", 0.8333, 1.0, 0.4829], ["N", 0.6667, 0.1667, 0.4829], ["N", 0.8333, 0.5, 0.4829], ["N", 0.0, 0.8333, 0.4829], ["N", 1.0, 0.3333, 0.4829], ["Ga", 0.1667, 0.6667, 0.4404], ["Ga", 0.3333, 1.0, 0.4404], ["Ga", 0.1667, 0.1667, 0.4404], ["Ga", 0.3333, 0.5, 0.4404], ["Ga", 0.5, 0.8333, 0.4404], ["Ga", 0.5, 0.3333, 0.4404], ["Ga", 0.6667, 0.6667, 0.4404], ["Ga", 0.8333, 1.0, 0.4404], ["Ga", 0.6667, 0.1667, 0.4404], ["Ga", 0.8333, 0.5, 0.4404], ["Ga", 0.0, 0.8333, 0.4404], ["Ga", 1.0, 0.3333, 0.4404], ["N", 0.0, 0.5, 0.4265], ["N", 0.1667, 0.8333, 0.4265], ["N", 0.0, 0.0, 0.4265], ["N", 0.1667, 0.3333, 0.4265], ["N", 0.3333, 0.6667, 0.4265], ["N", 0.3333, 0.1667, 0.4265], ["N", 0.5, 0.5, 0.4265], ["N", 0.6667, 0.8333, 0.4265], ["N", 0.5, 0.0, 0.4265], ["N", 0.6667, 0.3333, 0.4265], ["N", 0.8333, 0.6667, 0.4265], ["N", 0.8333, 0.1667, 0.4265], ["Ga", 0.0, 0.5, 0.384], ["Ga", 0.1667, 0.8333, 0.384], ["Ga", 0.0, 0.0, 0.384], ["Ga", 0.1667, 0.3333, 0.384], ["Ga", 0.3333, 0.6667, 0.384], ["Ga", 0.3333, 0.1667, 0.384], ["Ga", 0.5, 0.5, 0.384], ["Ga", 0.6667, 0.8333, 0.384], ["Ga", 0.5, 0.0, 0.384], ["Ga", 0.6667, 0.3333, 0.384], ["Ga", 0.8333, 0.6667, 0.384], ["Ga", 0.8333, 0.1667, 0.384], ["N", 0.1667, 0.6667, 0.37], ["N", 0.3333, 1.0, 0.37], ["N", 0.1667, 0.1667, 0.37], ["N", 0.3333, 0.5, 0.37], ["N", 0.5, 0.8333, 0.37], ["N", 0.5, 0.3333, 0.37], ["N", 0.6667, 0.6667, 0.37], ["N", 0.8333, 1.0, 0.37], ["N", 0.6667, 0.1667, 0.37], ["N", 0.8333, 0.5, 0.37], ["N", 0.0, 0.8333, 0.37], ["N", 1.0, 0.3333, 0.37], ["H", 0.3333, 1.0, 0.3479], ["H", 0.1667, 0.1667, 0.3479], ["H", 0.3333, 0.5, 0.3479], ["H", 0.5, 0.8333, 0.3479], ["H", 0.6667, 0.6667, 0.3479], ["H", 0.6667, 0.1667, 0.3479], ["H", 0.8333, 0.5, 0.3479], ["H", 0.0, 0.8333, 0.3479], ["H", 1.0, 0.3333, 0.3479], ["Ga", 0.0016, 0.502, 0.0019], ["Ga", 0.1721, 0.8356, 0.0003], ["Ga", 0.0014, 0.997, 0.0017], ["Ga", 0.1692, 0.3303, 0.0014], ["Ga", 0.3323, 0.6607, 0.999], ["Ga", 0.3372, 0.1631, 0.999], ["Ga", 0.4967, 0.4968, 0.0003], ["Ga", 0.6683, 0.8387, 0.9966], ["Ga", 0.4991, 0.9985, 0.0027], ["Ga", 0.6668, 0.338, 0.998], ["Ga", 0.8367, 0.6693, 0.0031], ["Ga", 0.8321, 0.1705, 0.0004], ["N", 0.1702, 0.6672, 0.0139], ["N", 0.3356, 0.0009, 0.0156], ["N", 0.1703, 0.164, 0.0142], ["N", 0.3332, 0.4975, 0.0151], ["N", 0.5002, 0.8287, 0.0131], ["N", 0.5013, 0.3322, 0.0134], ["N", 0.6653, 0.6699, 0.0123], ["N", 0.8333, 0.0021, 0.0131], ["N", 0.6661, 0.1718, 0.014], ["N", 0.8313, 0.498, 0.0147], ["N", 0.0054, 0.8333, 0.0155], ["N", 0.0016, 0.3334, 0.0137], ["Ga", 0.1679, 0.6675, 0.0563], ["Ga", 0.3333, 0.0005, 0.057], ["Ga", 0.1679, 0.1663, 0.0564], ["Ga", 0.3334, 0.5, 0.0567], ["Ga", 0.5001, 0.8318, 0.0559], ["Ga", 0.5003, 0.3326, 0.0559], ["Ga", 0.6656, 0.6677, 0.0557], ["Ga", 0.8326, 0.9998, 0.0559], ["Ga", 0.6665, 0.1684, 0.0563], ["Ga", 0.8321, 0.4987, 0.0568], ["Ga", 0.0017, 0.8337, 0.0571], ["Ga", 0.0003, 0.3331, 0.0564], ["N", 0.0, 0.5, 0.0703], ["N", 0.1667, 0.8333, 0.0703], ["N", 0.0, 0.0, 0.0703], ["N", 0.1667, 0.3333, 0.0703], ["N", 0.3333, 0.6667, 0.0703], ["N", 0.3333, 0.1667, 0.0703], ["N", 0.5, 0.5, 0.0703], ["N", 0.6667, 0.8333, 0.0703], ["N", 0.5, 0.0, 0.0703], ["N", 0.6667, 0.3333, 0.0703], ["N", 0.8333, 0.6667, 0.0703], ["N", 0.8333, 0.1667, 0.0703], ["Ga", 0.0, 0.5, 0.1129], ["Ga", 0.1667, 0.8333, 0.1129], ["Ga", 0.0, 0.0, 0.1129], ["Ga", 0.1667, 0.3333, 0.1129], ["Ga", 0.3333, 0.6667, 0.1129], ["Ga", 0.3333, 0.1667, 0.1129], ["Ga", 0.5, 0.5, 0.1129], ["Ga", 0.6667, 0.8333, 0.1129], ["Ga", 0.5, 0.0, 0.1129], ["Ga", 0.6667, 0.3333, 0.1129], ["Ga", 0.8333, 0.6667, 0.1129], ["Ga", 0.8333, 0.1667, 0.1129], ["N", 0.1667, 0.6667, 0.1268], ["N", 0.3333, 1.0, 0.1268], ["N", 0.1667, 0.1667, 0.1268], ["N", 0.3333, 0.5, 0.1268], ["N", 0.5, 0.8333, 0.1268], ["N", 0.5, 0.3333, 0.1268], ["N", 0.6667, 0.6667, 0.1268], ["N", 0.8333, 1.0, 0.1268], ["N", 0.6667, 0.1667, 0.1268], ["N", 0.8333, 0.5, 0.1268], ["N", 0.0, 0.8333, 0.1268], ["N", 1.0, 0.3333, 0.1268], ["Ga", 0.1667, 0.6667, 0.1693], ["Ga", 0.3333, 1.0, 0.1693], ["Ga", 0.1667, 0.1667, 0.1693], ["Ga", 0.3333, 0.5, 0.1693], ["Ga", 0.5, 0.8333, 0.1693], ["Ga", 0.5, 0.3333, 0.1693], ["Ga", 0.6667, 0.6667, 0.1693], ["Ga", 0.8333, 1.0, 0.1693], ["Ga", 0.6667, 0.1667, 0.1693], ["Ga", 0.8333, 0.5, 0.1693], ["Ga", 0.0, 0.8333, 0.1693], ["Ga", 1.0, 0.3333, 0.1693], ["N", 0.0, 0.5, 0.1832], ["N", 0.1667, 0.8333, 0.1832], ["N", 0.0, 0.0, 0.1832], ["N", 0.1667, 0.3333, 0.1832], ["N", 0.3333, 0.6667, 0.1832], ["N", 0.3333, 0.1667, 0.1832], ["N", 0.5, 0.5, 0.1832], ["N", 0.6667, 0.8333, 0.1832], ["N", 0.5, 0.0, 0.1832], ["N", 0.6667, 0.3333, 0.1832], ["N", 0.8333, 0.6667, 0.1832], ["N", 0.8333, 0.1667, 0.1832], ["Ga", 0.0, 0.5, 0.2258], ["Ga", 0.1667, 0.8333, 0.2258], ["Ga", 0.0, 0.0, 0.2258], ["Ga", 0.1667, 0.3333, 0.2258], ["Ga", 0.3333, 0.6667, 0.2258], ["Ga", 0.3333, 0.1667, 0.2258], ["Ga", 0.5, 0.5, 0.2258], ["Ga", 0.6667, 0.8333, 0.2258], ["Ga", 0.5, 0.0, 0.2258], ["Ga", 0.6667, 0.3333, 0.2258], ["Ga", 0.8333, 0.6667, 0.2258], ["Ga", 0.8333, 0.1667, 0.2258], ["N", 0.1667, 0.6667, 0.2397], ["N", 0.3333, 1.0, 0.2397], ["N", 0.1667, 0.1667, 0.2397], ["N", 0.3333, 0.5, 0.2397], ["N", 0.5, 0.8333, 0.2397], ["N", 0.5, 0.3333, 0.2397], ["N", 0.6667, 0.6667, 0.2397], ["N", 0.8333, 1.0, 0.2397], ["N", 0.6667, 0.1667, 0.2397], ["N", 0.8333, 0.5, 0.2397], ["N", 0.0, 0.8333, 0.2397], ["N", 1.0, 0.3333, 0.2397], ["H", 0.3333, 1.0, 0.2618], ["H", 0.1667, 0.1667, 0.2618], ["H", 0.3333, 0.5, 0.2618], ["H", 0.5, 0.8333, 0.2618], ["H", 0.6667, 0.6667, 0.2618], ["H", 0.6667, 0.1667, 0.2618], ["H", 0.8333, 0.5, 0.2618], ["H", 0.0, 0.8333, 0.2618], ["H", 1.0, 0.3333, 0.2618], ["O", 0.5009, 0.352, 0.6919], ["O", 0.658, 0.5201, 0.7822], ["Ta", 0.8348, 0.8471, 0.675], ["O", 0.3679, 0.2329, 0.7348], ["Ta", 0.3516, 0.1679, 0.8715], ["O", 0.1666, 0.1374, 0.8598], ["O", 0.9816, 0.5092, 0.9626], ["Sc", 0.1027, 0.546, 0.8238], ["O", 0.0164, 0.3579, 0.699], ["O", 0.3894, 0.5782, 0.7562], ["Ta", 0.5499, 0.439, 0.9264], ["O", 0.8291, 0.6617, 0.6504], ["O", 0.9603, 0.5314, 0.7437], ["O", 0.7773, 0.1572, 0.6472], ["Ta", 0.6321, 0.1477, 0.7939], ["O", 0.8017, 0.1571, 0.7994], ["O", 0.5094, 0.9784, 0.8107], ["O", 0.422, 0.1361, 0.7866], ["O", 0.9164, 0.48, 0.9052], ["Sc", 0.3805, 0.0657, 0.7453], ["Sc", 0.498, 0.6791, 0.6775], ["O", 0.4649, 0.4601, 0.9611], ["O", 0.0094, 0.996, 0.9087], ["O", 0.822, 0.0941, 0.9063], ["Ta", 0.0491, 0.874, 0.7392], ["O", 0.9355, 0.54, 0.8059], ["Sc", 0.9824, 0.2106, 0.7798], ["O", 0.5052, 0.9918, 0.9632], ["O", 0.8229, 0.9773, 0.6993], ["Ta", 0.1635, 0.4954, 0.6765], ["O", 0.1749, 0.3107, 0.9617], ["O", 0.2204, 0.862, 0.9619], ["O", 0.2755, 0.0609, 0.908], ["O", 0.5591, 0.0392, 0.752], ["Ta", 0.3228, 0.1687, 0.6909], ["O", 0.1124, 0.6556, 0.8598], ["Ta", 0.0072, 0.9705, 0.8268], ["O", 0.6751, 0.3898, 0.9552], ["O", 0.1679, 0.8254, 0.651], ["Ta", 0.837, 0.5212, 0.773], ["O", 0.9692, 0.9666, 0.6492], ["O", 0.0233, 0.5208, 0.65], ["O", 0.9996, 0.7237, 0.9189], ["Ta", 0.9891, 0.1336, 0.8854], ["O", 0.5523, 0.6976, 0.8055], ["Sc", 0.3098, 0.928, 0.8091], ["O", 0.2693, 0.6956, 0.8022], ["Ta", 0.6655, 0.9837, 0.7281], ["O", 0.6863, 0.8804, 0.9551], ["Ta", 0.3704, 0.5926, 0.7959], ["O", 0.2141, 0.9787, 0.711], ["Sc", 0.8514, 0.3507, 0.7236], ["O", 0.3947, 0.3194, 0.8426], ["O", 0.2906, 0.5143, 0.8385], ["O", 0.955, 0.8007, 0.7], ["Ta", 0.8622, 0.5343, 0.9386], ["O", 0.8564, 0.6819, 0.964], ["O", 0.5407, 0.0428, 0.9136], ["Sc", 0.8958, 0.827, 0.9327], ["O", 0.2785, 0.8153, 0.9098], ["O", 0.3236, 0.1583, 0.6502], ["Ta", 0.6822, 0.0362, 0.9365], ["O", 0.4233, 0.494, 0.9098], ["O", 0.5306, 0.5242, 0.6484], ["O", 0.1049, 0.3852, 0.8028], ["O", 0.1207, 0.8941, 0.8263], ["O", 0.4907, 0.9894, 0.6462], ["Ta", 0.3567, 0.9765, 0.9344], ["Sc", 0.0034, 0.6632, 0.6753], ["O", 0.0493, 0.2806, 0.8568], ["O", 0.201, 0.9043, 0.7648], ["O", 0.3773, 0.0512, 0.8498], ["O", 0.5039, 0.3011, 0.8978], ["O", 0.3429, 0.1433, 0.9587], ["O", 0.1537, 0.2652, 0.9099], ["O", 0.1694, 0.3805, 0.6475], ["Sc", 0.1632, 0.1261, 0.938], ["O", 0.8058, 0.4827, 0.6935], ["Sc", 0.7078, 0.73, 0.7781], ["O", 0.0911, 0.1444, 0.8064], ["Sc", 0.0059, 0.1682, 0.7146], ["O", 0.0064, 0.98, 0.9625], ["O", 0.6756, 0.8162, 0.6503], ["Ta", 0.11, 0.6496, 0.8986], ["O", 0.707, 0.168, 0.7016], ["O", 0.1885, 0.2212, 0.6955], ["O", 0.6682, 0.6604, 0.6949], ["O", 0.6792, 0.8568, 0.7507], ["Sc", 0.3322, 0.8594, 0.6772], ["Sc", 0.3134, 0.3916, 0.7355], ["O", 0.6478, 0.3257, 0.6482], ["O", 0.7276, 0.325, 0.7609], ["Ta", 0.6269, 0.157, 0.666], ["Ta", 0.27, 0.4635, 0.9336], ["O", 0.342, 0.3927, 0.7954], ["O", 0.8488, 0.1566, 0.7413], ["O", 0.1219, 0.2955, 0.7469], ["O", 0.4491, 0.0769, 0.693], ["O", 0.7186, 0.5913, 0.9167], ["O", 0.3438, 0.6804, 0.6517], ["O", 0.795, 0.1797, 0.9612], ["O", 0.1756, 0.5257, 0.9096], ["O", 0.8884, 0.7178, 0.7586], ["Ta", 0.214, 0.3218, 0.8319], ["Ta", 0.6576, 0.4996, 0.6758], ["O", 0.9002, 0.98, 0.8583], ["O", 0.0126, 0.0124, 0.7447], ["O", 0.3264, 0.5193, 0.6978], ["O", 0.3197, 0.6084, 0.9604], ["O", 0.8618, 0.8633, 0.803], ["Sc", 0.5009, 0.338, 0.8028], ["O", 0.1734, 0.6707, 0.6941], ["O", 0.5239, 0.8606, 0.6996], ["O", 0.6416, 0.2902, 0.8175]]}, "definitions": "The barrier for holes is the channel's valence edge less the insulator's, and that for electrons is the insulator's conduction edge less the channel's. By our own rule, the glass's valence edge passes over one filled level for every 20 anions, which in oxides usually puts it 0.2 to 0.7 eV under the highest, and with nitrogen can put it further. Its conduction edge passes over up to as many empty levels that are spread over fewer than ten atoms.", "run_times": ["r²SCAN and HSE06 on the channel's crystal (4 atoms): 11 s on 16 vCPUs (Intel Xeon).", "melt, quench and vibrations of the glass with PET-MAD, 6 runs (99 atoms): 2,067 to 2,148 s each on 4 vCPUs (AMD EPYC).", "r²SCAN relaxation of the glass in the DFT code, 6 runs (99 atoms): 135 to 538 s each on 16 vCPUs (AMD EPYC, Intel Xeon).", "levels of the glass in the DFT code, once with HSE06 and twice with dielectric-dependent PBE0, 6 runs (99 atoms): 218 to 419 s each on 16 vCPUs (AMD EPYC).", "melt and quench of the insulator on the channel with PET-MAD, 10 runs (282 atoms): 587 to 1,859 s each on 16 vCPUs (AMD EPYC, Intel Xeon).", "r²SCAN relaxation of the stack in the DFT code, 10 runs (372 atoms): 340 to 882 s each on 16 vCPUs (AMD EPYC, Intel Xeon)."]}